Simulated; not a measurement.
{"formula": "Y2Ir4CuP3", "space_group": "P-4m2", "property": "electric field gradients and quadrupole couplings", "method": {"name": "r²SCAN", "program": "dft", "known_error": "These runs use's own PAW data, which differ from the ground state's."}, "notes": ["The gradients are for atoms at rest. Vzz is the tensor's principal value of largest size. A coupling is the size of eQVzz/h, for the isotope's tabulated quadrupole moment Q (Stone, IAEA, INDC(NDS)-0833, 2021). A site's number counts its element's sites in the structure's order.", "Spin–orbit coupling is left out, which can move the gradients at and beside Ir. In our tests it moved some heavy elements' by next to nothing, and Bi's in Bi₂Se₃ by over half."], "caution": "Some of these results are doubtful; see the notes after them.", "structure": {"cell": {"a": 4.041, "c": 9.8}, "sites": [["Y", "2g", 0, 0.5, 0.2563], ["Ir", "1a", 0, 0, 0], ["Ir", "1b", 0.5, 0.5, 0], ["Ir", "2g", 0, 0.5, 0.6336], ["Cu", "1c", 0.5, 0.5, 0.5], ["P", "1d", 0, 0, 0.5], ["P", "2g", 0, 0.5, 0.8623]], "relaxed_in": "r²SCAN", "starting_structure": "a calculated one from the Alexandria database"}, "values": {"sites": {"Y": {"Vzz_1e21_V_per_m2": 2.37, "asymmetry": 0.75}, "Ir1": {"Vzz_1e21_V_per_m2": -12.0, "asymmetry": 0.0, "Vzz_axis": "along c", "isotope": "191Ir", "quadrupole_coupling_size_MHz": 236, "highest_NQR_line_MHz": 118}, "Ir2": {"Vzz_1e21_V_per_m2": -9.18, "asymmetry": 0.0, "Vzz_axis": "along c", "isotope": "191Ir", "quadrupole_coupling_size_MHz": 181, "highest_NQR_line_MHz": 90.6}, "Ir3": {"Vzz_1e21_V_per_m2": 21.8, "asymmetry": 0.54, "Vzz_axis": "at right angles to c", "isotope": "191Ir", "quadrupole_coupling_size_MHz": 431, "highest_NQR_line_MHz": 225}, "Cu": {"Vzz_1e21_V_per_m2": -1.02, "asymmetry": 0.0, "isotope": "63Cu", "quadrupole_coupling_size_MHz": 5.44, "highest_NQR_line_MHz": 2.72}, "P1": {"Vzz_1e21_V_per_m2": 1.15, "asymmetry": 0.0}, "P2": {"Vzz_1e21_V_per_m2": -3.42, "asymmetry": 0.23}}}, "ground_state": {"method": "r²SCAN", "program": "dft", "energy_above_hull_meV_per_atom": 58, "magnetic_order": "none"}, "notes_on_the_results": {"notes": ["By Löwdin's projections in the DFT code, Ir1's d orbitals hold 8.09 electrons, and dxy + dx²−y² − (dxz + dyz)/2 − dz² is −0.22, with z along the axis of Vzz; Ir2's d orbitals hold 8.08 electrons, and dxy + dx²−y² − (dxz + dyz)/2 − dz² is −0.16, with z along the axis of Vzz; Ir3's d orbitals hold 8.19 electrons, and dxy + dx²−y² − (dxz + dyz)/2 − dz² is −0.14, with z along the axis of Vzz. These counts move charge from anions to cations, so they compare only between sites with like neighbours, and to about 0.03 electron. A positive imbalance makes Vzz more positive, but uneven p orbitals, which aren't counted, often outweigh it.", "The gradient at Ir1, Ir2 and Ir3 is less sure than the known error says.", "At Y, Cu, P1 and P2, a coarser mesh of k-points may change the gradient by up to a quarter, or by 0.04 × 10²¹ V/m² where it is small."]}, "run_times": {"this_property": ["r²SCAN single point with electric field gradients (10 atoms, 2,352 k-points): 76 s on 4 vCPUs (Intel Xeon).", "r²SCAN single point with electric field gradients on a coarser k-mesh as a check (10 atoms, 1,152 k-points): 1.8 min on 4 vCPUs (Intel Xeon).", "r²SCAN single point (10 atoms, 576 k-points): 22 s on 4 vCPUs (AMD EPYC).", "Together these used 14 vCPU-minutes."]}}